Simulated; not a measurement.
{"formula": "Ba2UMg2As4", "space_group": "C2/m", "property": "plasma frequency and Fermi velocity", "method": {"name": "r²SCAN+rVV10", "program": "The DFT code and BoltzTraP2 26.3.1", "known_error": "In our tests on 28 metals, its plasma frequencies missed the measured ones by 13% in the median and were mostly too high, most of all in the magnets Fe and FeSn, at 1.7 and 2.6 times the measured."}, "notes": ["BoltzTraP2 interpolated the bands from 326 irreducible k-points. The sums over the Fermi surface are at 300 K, without spin–orbit coupling. The plasma frequency is Drude's, unscreened. All electrons are taken to have one mean free path λ, which isn't calculated. Correlations that make electrons heavier are left out.", "In reality an actinide's 5f bands are much changed by spin–orbit coupling and by correlation, which are left out, so these figures are only a rough guide wherever those bands reach the Fermi level.", "These are the figures of the magnetic order that is given, and can change much with that order.", "The remaining notes are on the crystal's structure and ground state.", "A partly filled 5f shell has several states in r²SCAN, and a calculation can end in one that is up to 0.1 eV per atom above the lowest, with another gap and another ranking of the magnetic orders. In our tests, r²SCAN's volumes for metals with moments on uranium ran from 4% too small to 7% too large.", "DFT can miss strong correlation in the 5f bands of uranium, so the real states at the Fermi level may be quite different.", "r²SCAN+rVV10 can give a metal moments that are too large, or that the real one lacks, and can choose the wrong order."], "caution": "Some of these results are doubtful; see the notes after them.", "values": {"plasma_frequency_eV": 1.07, "rms_fermi_velocity_1e5_m_per_s": 2.41, "resistivity_times_mean_free_path_1e-16_ohm_m2": 111, "lowest_plasma_frequency_eV": 0.12, "highest_plasma_frequency_eV": 1.85, "resistivity_times_mean_free_path_along_best_axis_1e-16_ohm_m2": 37.5, "resistivity_times_mean_free_path_along_worst_axis_1e-16_ohm_m2": null}, "structure": {"cell": {"a": 15.74, "b": 4.336, "c": 7.675, "beta": 109.16}, "sites": [["Ba", "4i", 0.1312, 0, 0.5615], ["U", "2a", 0, 0, 0], ["Mg", "4i", 0.3238, 0, 0.0053], ["As", "4i", 0.2042, 0, 0.1952], ["As", "4i", 0.4868, 0, 0.2421]], "relaxed_in": "r²SCAN+rVV10", "starting_structure": "a calculated one from the Alexandria database"}, "ground_state": {"method": "r²SCAN+rVV10", "program": "dft", "energy_above_hull_meV_per_atom": 14, "magnetic_order": "antiferromagnetic"}, "notes_on_the_results": {"notes": ["The plasma frequency is 1.85 eV along b, 0.17 at 4° from the normal to the ab plane and 0.12 at 4° from a, with a root mean square of 1.07. On their own k-mesh, these sums have 0.21 states per eV and atom at the Fermi level.", "The resistivity times λ is 37.5 × 10⁻¹⁶ Ω m² along b, 4400 at 7° from the normal to the ab plane and 7800 at 7° from a, with a harmonic mean of 111. A product of over 999 isn't given as a value, since it is only rough, and the k-mesh's noise can make it far too low.", "A plasma frequency under 0.2 eV may be mostly the k-mesh's noise.", "Its free electrons move almost only along one direction. Such a metal often opens a gap by a Peierls distortion, which needs a larger cell or less symmetry than the relaxation allows.", "In this method it has few carriers, whose number rests on a slight overlap of the bands, so these figures are only rough.", "The remaining notes are on the crystal's structure and ground state.", "The ground state's moments on uranium are the spins alone, without the orbital moments that spin–orbit coupling brings. The real moments on uranium, and their order, may be quite different, and in many such metals they vanish."]}, "run_times": {"this_property": ["r²SCAN+rVV10 single point with band energies, 5 runs (18 atoms, 216 k-points, spin-polarised): from 78 s (bands at 64 k-points) to 4.4 min (bands at 320 k-points) on 16 vCPUs (Intel Xeon), summing to 16 min.", "BoltzTraP2, band interpolation and Boltzmann transport, 3 runs (18 atoms, 6 bands): from 3 s (64 irreducible k-points) to 3 s (326 irreducible k-points) on 4 vCPUs (AMD EPYC), summing to 9 s.", "Together these used 4.1 vCPU-hours."]}}